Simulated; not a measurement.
{"property": "core-level binding energies and their shifts (XPS)", "surface": "AlN(0001), with NH₂ on three in four of the top Al atoms and NH₃ on the rest", "species": "SiCl4 (silicon tetrachloride), after a reaction on the surface. It is split into Cl3H2NSi (with NH2 from the slab, with no bond to the surface) and Cl (bonded to the surface's Al). Within the adsorbate 1 Si–Cl bond opened. Within the slab 1 Al–N bond opened.", "structure_from": "r²SCAN+rVV10 in our DFT code relaxed it, after a search with a learned potential. That search was for the whole adsorbate and met this product on the way, so other products may lie lower, and the barrier to it wasn't calculated. In that functional it lies at -1.38 eV from the clean slab and the free adsorbate.", "series": ["Core levels of the products of the adsorption of the chlorosilanes on AlN(0001), with NH₂ on three in four of the top Al atoms and NH₃ on the rest, changing the number of Cl", "Core levels of the products of the adsorption of the methylchlorosilanes on AlN(0001), with NH₂ on three in four of the top Al atoms and NH₃ on the rest, changing the number of Cl", "Core levels of the products of the adsorption of the compounds SiX4 on AlN(0001), with NH₂ on three in four of the top Al atoms and NH₃ on the rest, changing the ligands", "Core levels of the products of the adsorption of the compounds MCl4 on AlN(0001), with NH₂ on three in four of the top Al atoms and NH₃ on the rest, changing the central atom M", "Core levels of the products of the adsorption of SiCl4 on NHx-ended nitrides, changing the nitride", "Core levels of the products of the adsorption of SiCl4 on AlN(0001), changing how the surface is ended"], "slab": "The slab was cut from the bulk crystal, with 4 bilayers, and H on three in four of the back's N atoms, which fills its bands. The lowest 2 bilayers and those H are held. The best arrangements from annealing with the learned potential PET-MAD-S were at most 0.01 eV lower in DFT. Here its cell has 60 N, 48 Al, 36 H, Si and 4 Cl in all, on 1.00 nm², which makes 1.00 of the added species per nm². The slab is undoped, so the field of the crystal's spontaneous polarisation isn't screened by carriers. Its lowest empty level lies at its back, which narrows its gap and can take an adsorbate's electron.", "definition": "A binding energy is the energy that takes one electron out of that atom's core shell, with the other electrons relaxed and the nuclei held, as in the main line of an X-ray photoelectron spectrum (XPS). It counts from the clean face's vacuum level, with the substrate's own lines held where they are on the clean face, as spectra are aligned in practice. A measured spectrum counts from the sample's Fermi level, and so lies several eV lower, so it's the distances between the lines here, the substrate's included, that compare with one. A shift is this line less the other, so that a positive one is a higher binding energy. Its initial-state part is the change in the depth of the shell's Kohn–Sham level without a hole, and its final-state part is the rest, which is negative where the hole is better screened. Satellites, multiplets and vibrations are left out.", "method": "Plane-wave PAW DFT in VASP 6.6.1, in r²SCAN, HSE06 and PBEsol, all on that one structure, with a cutoff of 450 eV, real-space projectors, Gaussian smearing of 0.05 eV, the Γ point, and the Coulomb kernel cut off across the vacuum. The PAW files are N_GW, Al_GW, H, Si_GW and Cl_GW. Each energy is the difference of two self-consistent total energies, with and without the hole (ΔSCF). The hole is spherical and has no spin, and the rest of the core is frozen. The runs have no spin. The electron leaves the slab. Our own classical correction turns the thin slab, with a hole in every cell, into a thick solid with one hole. It treats the hole as a charge in a layered dielectric (after Komsa and Pasquarello, Phys. Rev. Lett. 110, 095505, 2013), whose permittivity is the slab's own answer to a field in r²SCAN. With a hole the bands' fillings are held, with few or no empty bands, so VASP's warnings of too few bands and of their order are expected. The energy is minimised until a step gains under 3 meV, or for at most 16 steps (twice, if those still gain over 30), in PBEsol from the ground state's orbitals, and then in each other functional from the last one's. That aims at the state which grows out of the ground state, though where the hole pulls an empty level down, electrons can drift into it. Charges are Bader's, from critic2, and count the hole's own. They're only a rough guide to a shift, since a hole makes its atom's basin swell, and the border between two atoms of one element moves easily. So a species' gain of Bader electrons overstates what the hole draws from the slab, most of all where its atom is bonded to the surface. A bond here is a distance within about 0.4 Å of the sum of two covalent radii.", "scale": "The calculation gives only differences, so each functional is made to match one measured line of each element, which no shift depends on: Si 2p3/2 at 107.1 eV in SiH4 gas (our estimate from the 107.3 eV that Ozaki et al., 2016 give for Si 2p, which we take for the doublet's centre); Cl 2p3/2 at 207.39 eV in HCl gas (as given by Beach, 1985); Al 2p3/2 at 72.7 eV from the Fermi level in aluminium (as given by Preobrajenski et al., 2021), with HSE06 made to match r²SCAN on AlCl3 gas instead; N 1s at 405.52 eV in NH3 gas (as given by Jana and Herbert, 2023). ", "known_errors": "Our lab check was on OH, water and small molecules on oxides, half of them on TiO₂. r²SCAN missed 14 measured shifts between two lines of one element in one sample by 0.30 eV on average, or 11% of their mean size (HSE06 by 0.31 eV and PBEsol by 0.29 eV), and by 1.1 at most, and had the right sign in 14 of the 14 of 0.2 eV or more. It missed 4 distances between lines of unlike elements by 0.34 eV on average, or 0.16% (HSE06 by 0.26 eV and PBEsol by 0.53 eV), and by 0.5 at most. That met our own marks. It had no case like this one, with such a species on this sort of substrate, so these values' errors may be larger. The scale of Al is set in a metallic crystal, and carries over to other materials less well. On such scales r²SCAN's binding energies of gases were off from measurements by -0.1 to +0.1 eV for Sn, -1.2 to -0.3 eV for Ti, -1.1 to -0.3 eV for Cr, +0.3 to +0.4 eV for Fe and +0.2 to +0.9 eV for Co (at most 0.3%), and no other element was tested. A distance between such a line and another element's has that error too, and shifts between like compounds should be surer. On the molecules by which we chose the PAW files, r²SCAN's shifts differed on average from those of all-electron PySCF, whose whole core relaxes, by 0.18 eV for Si (7%; 6 molecules; 0.11 eV in the final-state part alone), 0.09 eV for Cl (3%; 7 molecules; 0.03 eV in the final-state part alone), 0.15 eV for Al (6%; 6 molecules; 0.09 eV in the final-state part alone) and 0.04 eV for N (1%; 8 molecules; 0.02 eV in the final-state part alone). In tests on a few insulators and semiconductors, a line moved by 0.03 eV on average and 0.16 at most with the holes twice as far apart, at the same coverage (21 holes, in PBEsol); by 0.03 eV on average and 0.10 at most with a thicker slab (9 holes, in PBEsol); by 0.01 eV on average and 0.08 at most with a finer k-mesh (15 holes, in PBEsol); by 0.03 eV on average and 0.13 at most with a cutoff of 600 eV and exact projectors (9 holes, in r²SCAN). Between our thin slabs of one compound, the distance of the substrate's own lines from each other varies by up to about 0.4 eV (0.7 in SrTiO₃). No shift of a surface species from a free molecule was checked against measurements, and such a one also has the error of the face's vacuum level. The lines are for this coverage, and include the field of the species in the other cells. In three PBEsol tests outside metals, a quarter of the coverage moved a line by 0.14 to 0.37 eV, or 14 to 27% of the species' change to the vacuum level. A line also depends on its structure: bonds 0.02 Å shorter moved one molecule's Hf 4f by 0.22 eV.", "substrate": {"about": "Its own lines are of a hole on one atom near the clean slab's middle, which is only 6 Å under its outermost atoms, moved by their initial-state shifts to the mean of that element's atoms there.", "doubt": "This polar slab has a field of its own, which tilted the inner levels by about 0.38 eV a bilayer in a PBEsol test of one ending. That lowers the top's lines against the substrate's own by roughly 0.55 eV, which isn't taken out, and can be most of a shift.", "binding_energy_eV": {"Al 2p3/2": {"r²SCAN": 77.44, "HSE06": 77.35, "PBEsol": 77.28}, "N 1s": {"r²SCAN": 400.7, "HSE06": 400.76, "PBEsol": 400.84}}, "standard_deviation_of_those_atoms'_levels_in_r²SCAN_eV": {"Al": 0.2, "N": 0.01}, "electronic_permittivity_in_the_slab's_middle_in_r²SCAN": 4.3, "change_of_the_vacuum_level_from_the_clean_face's_in_r²SCAN_eV": 0.94}, "lines": [{"line": "Si 2p3/2", "atom": "Si1", "which_is": "Si in Cl3Si, bonded to 3 Cl, and to N of the surface", "atoms_like_it_with_itself": 1, "bond_lengths_ang": {"Cl": [2.03, 2.05, 2.06], "surface N": [1.67]}, "height_over_the_clean_face's_outermost_heavy_atom_ang": 3.8, "binding_energy_eV": {"r²SCAN": 107.68, "HSE06": 107.76, "PBEsol": 107.44}, "shifts": [{"from": "free SiCl4's Si bonded to 4 Cl", "eV": {"r²SCAN": -2.52, "HSE06": -2.52, "PBEsol": -2.55}, "initial-state_part_in_r²SCAN_eV": -1.75, "final-state_part_in_r²SCAN_eV": -0.77}], "in_r²SCAN": {"bader_charge_without_and_with_the_hole_e": [2.96, 2.56], "species'_gain_of_bader_electrons_with_the_hole": 0.32, "correction_for_the_hole's_images_already_included_eV": 4.16}}, {"line": "Cl 2p3/2", "atom": "Cl2", "which_is": "Cl, bonded to Al of the surface", "atoms_like_it_with_itself": 1, "bond_lengths_ang": {"surface Al": [2.22]}, "hydrogen_bonds": ["accepted from N, 2.28 Å from the H", "accepted from N, 2.49 Å from the H", "accepted from N, 2.38 Å from the H", "accepted from N, 2.48 Å from the H"], "height_over_the_clean_face's_outermost_heavy_atom_ang": 0.3, "binding_energy_eV": {"r²SCAN": 202.95, "HSE06": 202.91, "PBEsol": 202.98}, "shifts": [{"from": "free SiCl4's Cl bonded to Si", "eV": {"r²SCAN": -3.77, "HSE06": -3.81, "PBEsol": -3.72}, "initial-state_part_in_r²SCAN_eV": -2.23, "final-state_part_in_r²SCAN_eV": -1.54}], "in_r²SCAN": {"bader_charge_without_and_with_the_hole_e": [-0.81, -0.04], "species'_gain_of_bader_electrons_with_the_hole": 0.18, "correction_for_the_hole's_images_already_included_eV": 3.53}}, {"line": "Cl 2p3/2", "atom": "Cl3", "which_is": "Cl in Cl3Si, bonded to Si", "atoms_like_it_with_itself": 3, "bond_lengths_ang": {"Si": [2.03]}, "height_over_the_clean_face's_outermost_heavy_atom_ang": 5.8, "binding_energy_eV": {"r²SCAN": 204.71, "HSE06": 204.74, "PBEsol": 204.65}, "shifts": [{"from": "free SiCl4's Cl bonded to Si", "eV": {"r²SCAN": -2.0, "HSE06": -1.98, "PBEsol": -2.04}, "initial-state_part_in_r²SCAN_eV": -1.24, "final-state_part_in_r²SCAN_eV": -0.76}], "in_r²SCAN": {"bader_charge_without_and_with_the_hole_e": [-0.75, 0.04], "species'_gain_of_bader_electrons_with_the_hole": 0.13, "range_of_the_like_atoms'_initial-state_shifts_from_this_one_eV": [-0.04, 0.02], "correction_for_the_hole's_images_already_included_eV": 4.33}}, {"line": "Al 2p3/2", "atom": "Al4", "which_is": "surface Al bonded to 3 N, and to Cl of the species", "atoms_like_it_with_itself": 1, "bond_lengths_ang": {"N": [1.87, 1.87, 1.87], "species Cl": [2.22]}, "height_over_the_clean_face's_outermost_heavy_atom_ang": -2.0, "binding_energy_eV": {"r²SCAN": 77.55, "HSE06": 77.48, "PBEsol": 77.37}, "shifts": [{"from": "the substrate's own line", "eV": {"r²SCAN": 0.12, "HSE06": 0.13, "PBEsol": 0.09}, "initial-state_part_in_r²SCAN_eV": 0.08, "final-state_part_in_r²SCAN_eV": 0.04}], "in_r²SCAN": {"bader_charge_without_and_with_the_hole_e": [2.39, 2.65], "correction_for_the_hole's_images_already_included_eV": 3.35}}, {"line": "N 1s", "atom": "N5", "which_is": "surface N bonded to 2 H, and to Si of the species", "atoms_like_it_with_itself": 1, "bond_lengths_ang": {"H": [1.01, 1.02], "species Si": [1.67]}, "hydrogen_bonds": ["donated to N, 2.16 Å from the H"], "height_over_the_clean_face's_outermost_heavy_atom_ang": 3.0, "binding_energy_eV": {"r²SCAN": 403.05, "HSE06": 403.08, "PBEsol": 403.01}, "shifts": [{"from": "the substrate's own line", "eV": {"r²SCAN": 2.35, "HSE06": 2.32, "PBEsol": 2.17}, "initial-state_part_in_r²SCAN_eV": 0.98, "final-state_part_in_r²SCAN_eV": 1.37}], "in_r²SCAN": {"bader_charge_without_and_with_the_hole_e": [-1.7, -1.45], "correction_for_the_hole's_images_already_included_eV": 4.05}}], "agreement_of_the_functionals": {"shifts_whose_sign_they_agree_on": 4, "shifts_whose_sign_they_disagree_on": 0, "other_shifts_within_0.1_eV_of_zero_in_one_or_more": 1, "their_mean_span": "0.08 eV, or 4% of the shifts' mean size"}, "clean_face's_top_atoms'_binding_energies_in_r²SCAN_eV": ["N bonded to 2 H and Al, 0.0 Å deep: 401.50", "Al bonded to 4 N, 1.8 Å deep: 77.08", "N bonded to 3 H and Al, 0.0 Å deep: 403.39", "N bonded to 4 Al, 2.5 Å deep: 400.50"], "structure": {"about": "In Å, with z along the outward normal. The atoms with lines are numbered, and the rest of the species and the slab's nearest atoms follow.", "cell_ang": [[10.752, 0.0, 0.0], [-5.376, 9.311, 0.0], [0.0, 0.0, 27.0]], "atoms": ["Si1 0.00 0.00 0.00", "Cl2 -0.05 0.70 -3.51", "Cl3 0.05 -0.41 1.99", "Al4 0.00 0.70 -5.73", "N5 0.45 -1.39 -0.81", "Cl 1.24 1.59 -0.35", "Cl -1.89 0.67 -0.46", "H 0.57 -2.25 -0.29", "H 0.38 -1.54 -1.81", "N -0.89 -0.86 -6.25", "N -0.88 2.26 -6.26", "N 1.79 0.69 -6.26", "H -1.94 1.97 -3.31", "H 1.95 1.97 -3.24", "H -2.23 -0.41 -3.13", "H 0.40 3.14 -3.27", "H -0.78 -1.88 -3.48", "H 1.75 -1.36 -3.50", "H 2.71 0.05 -3.44", "Al -0.89 -0.86 -8.13", "Al -0.89 2.26 -8.15", "N 0.00 0.69 -8.75", "Al 1.80 0.70 -8.15", "Al -2.68 2.26 -5.71", "Al 0.01 -2.41 -5.63", "Al 2.69 -0.86 -5.72", "Al -2.68 -0.87 -5.61", "N 0.05 -2.40 -3.77", "Al 0.02 3.82 -5.61", "Al 2.71 2.23 -5.61", "N 2.63 -0.91 -3.80"]}, "run_times": ["the ground state of a slab in VASP, in PBEsol and then r²SCAN and then HSE06, with its answer to a field (149 atoms): 1,347 s on 16 vCPUs (AMD EPYC).", "a core hole of a slab in VASP, in PBEsol and then r²SCAN and then HSE06, 5 runs (149 atoms): 437 to 928 s each on 16 vCPUs (AMD EPYC, Intel Xeon)."]}